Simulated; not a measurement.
{"formula": "KEr(SO4)2", "space_group": "P2_1/c", "property": "relaxed structure and formation energy", "method": {"name": "r²SCAN", "program": "our DFT code", "known_error": "On compounds of trivalent lanthanides with 4f in the core in our tests, it missed measured volumes by 1.5% and five formation enthalpies by 0.1 eV per atom on average. Its competing phases and elements may have used any of our builds. Put on one zero, their energies agreed within 0.13 meV per atom in nine of ten, but about one magnetic run in fifty ended in another state."}, "notes": ["A learned potential took the relaxation's first steps, and DFT finished it. No distortion of lower symmetry was looked for, except any that an order of spins or orbitals brings, so the crystal may be unstable against one.", "The hull is built from a list of measured and predicted phases of these elements, in the same method. Most of those were relaxed by a learned potential and then loosely by DFT, which in a few left the potential's cell as it was.", "A label such as S1 counts that element's sites, in the structure's order.", "Er is calculated as trivalent, with its 4f electrons held in the core, so their moment and levels are left out. Its PAW file is pslibrary's, regenerated with an added f projector that was set by agreement with VASP.", "Holding 4f in the core leaves false steps in formation energy from one lanthanide to the next. In our tests against measurement, and relative to La₂O₃, the sesquioxides in plain r²SCAN are bound too weakly by 0.4 eV for each Pr, 0.25 for Nd and 0.1 for Sm, and too strongly by up to 0.1 for Tb to Er and 0.2 for Tm. Gd's and Lu's, with 4f in the valence, are 0.15 and 0.2 too weak on that scale. The steps are smaller in alloys. The energy above the hull mostly cancels these steps. A frozen 4f shell overstates the lanthanides' contraction. In our r²SCAN tests against measured cells, insulators' volumes were typically 2% too large with Pr or Nd and 1 to 2% too small with Dy to Tm, against 0.5% too large with Y, La or Lu.", "The gap in r²SCAN is usually too narrow, but the 4f levels that are left out, above all Pr's and Tb's, can really lie inside a wide gap, and make the real one narrower still."], "caution": "Some of these results are doubtful; see the notes after them.", "values": {"formation_energy_eV_per_atom": -2.285, "energy_above_hull_meV_per_atom": 0, "band_gap_eV": 6.77, "gap_is_direct": false, "least_direct_gap_eV": 6.79, "density_g_per_cm3": 4.22, "volume_Å3_per_atom": 13.08, "magnetic_order_without_4f_moments": "none", "dimensions_of_bonding": 3, "is_polar": false, "nearest_neighbours_Å": {"S–O": 1.47, "Er–O": 2.22, "K–O": 2.59}, "neighbours": {"K": "10 O at 2.59 to 3.35 Å [2 more O at 3.54 to 3.64 Å]", "Er": "8 O at 2.22 to 2.50 Å", "S1 and S2": "4 O at 1.47 to 1.50 Å", "O1 and O6": "1 S at 1.47 to 1.48 Å and 1 Er at 2.22 to 2.31 Å", "O2": "1 S at 1.47 Å, 1 Er at 2.50 Å and 1 K at 2.59 Å", "O3, O5 and O7": "1 S at 1.48 to 1.50 Å, 1 Er at 2.34 to 2.47 Å and 2 K at 2.75 to 3.12 Å", "O4 and O8": "1 S at 1.47 to 1.48 Å, 1 Er at 2.24 to 2.28 Å and 1 K at 3.05 to 3.35 Å"}, "shortest_distances_of_other_pairs_Å": {"K–S": 3.35}, "lowest_mixture_of_other_formulas": [{"formula": "K3Er(SO4)3", "space_group": "Pc", "share_of_atoms": 0.528, "formation_energy_eV_per_atom": -2.199, "structure_is_from": "the Materials Project"}, {"formula": "Er2(SO4)3", "space_group": "Pbcn", "share_of_atoms": 0.472, "formation_energy_eV_per_atom": -2.342, "structure_is_from": "the Materials Project"}], "energy_above_that_mixture_meV_per_atom": -18}, "structure": {"cell": {"a": 5.424, "b": 13.317, "c": 10.005, "beta": 119.7}, "sites": [["K", "4e", 0.08, 0.087, 0.3345], ["Er", "4e", 0.4115, 0.65, 0.6941], ["S", "4e", 0.1418, 0.6619, 0.8942], ["S", "4e", 0.3279, 0.1158, 0.0765], ["O", "4e", 0.0255, 0.0973, 0.9669], ["O", "4e", 0.0835, 0.7326, 0.7691], ["O", "4e", 0.1147, 0.1014, 0.6426], ["O", "4e", 0.2425, 0.7099, 0.0442], ["O", "4e", 0.3664, 0.5931, 0.9018], ["O", "4e", 0.3556, 0.2137, 0.1517], ["O", "4e", 0.4381, 0.0353, 0.1933], ["O", "4e", 0.4894, 0.1175, 0.9934]], "relaxed_in": "r²SCAN", "before_relaxation": {"source": "a calculated one from the Materials Project", "space_group": "P2_1/c", "cell": {"a": 5.496, "b": 13.501, "c": 10.18, "beta": 119.29}, "sites": [["K", "4e", 0.0903, 0.0883, 0.3439], ["Er", "4e", 0.4097, 0.6514, 0.6869], ["S", "4e", 0.1398, 0.6626, 0.887], ["S", "4e", 0.3232, 0.1167, 0.0799], ["O", "4e", 0.02, 0.1013, 0.9784], ["O", "4e", 0.0842, 0.7332, 0.7641], ["O", "4e", 0.1153, 0.1034, 0.6482], ["O", "4e", 0.2421, 0.7094, 0.0358], ["O", "4e", 0.3608, 0.5936, 0.8925], ["O", "4e", 0.3637, 0.2113, 0.1627], ["O", "4e", 0.4361, 0.0333, 0.1888], ["O", "4e", 0.4687, 0.1214, 0.9898]]}}, "notes_on_the_results": {"notes": ["Through its 8 O, Er shares an edge with 1 S, and corners with 6 S. Through its 4 O, S1 shares an edge with 1 Er, and corners with 2 Er. Through its 4 O, S2 shares corners with 4 Er. That count leaves out K.", "The formation energy is relative to bcc K, hcp Er (taken without spin, though weak 5d moments would lower that metal by about 20 meV per atom in r²SCAN with 4f frozen), orthorhombic S₈ and O₂ molecules.", "Learned potentials relaxed some other structures of this formula and put them higher, and DFT didn't calculate them, so one may still be lower. The nearest is in space group P-1, and is estimated to lie about 5 meV per atom higher.", "The relaxed crystal is itself among the listed phases, one from the Materials Project, and the Materials Project or the COD lists a sample in its space group.", "No moments survive from a start with parallel spins.", "The band gap is indirect, from a point near k = (0, 0, 0.33) to Γ. At their nearest, the two edges' k-points lie 0.24 Å⁻¹ apart. The least direct gap lies at Γ. Here k is in the reciprocal axes of the conventional cell."]}, "run_times": {"relaxation_and_ground_state": ["The learned potential PET-OMat, first guess at the structure, which DFT may not use (48 atoms): 10 s on 4 vCPUs (Intel Xeon).", "Our DFT code, r²SCAN single point, 2 runs (48 atoms): 22 s (60 k-points) and 27 s (16 k-points, spin-polarised) on 16 vCPUs (AMD EPYC).", "Our DFT code, r²SCAN relaxation (48 atoms, 16 k-points, 6 steps): 26 s on 16 vCPUs (AMD EPYC).", "Our DFT code, r²SCAN single point with band energies, 2 runs (48 atoms, 24 k-points): 14 s (bands at 15 k-points) and 34 s (bands at 57 k-points) on 16 vCPUs (AMD EPYC).", "Together these used 33 vCPU-minutes."]}}